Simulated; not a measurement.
{"formula": "Ba5AuP2O", "space_group": "Cmc2_1", "property": "electric field gradients and quadrupole couplings", "method": {"name": "r²SCAN+rVV10", "program": "dft", "known_error": "In our tests on 74 crystals, none a known magnet or with a U, 83 quadrupole couplings lay typically 10% from the measured ones, but small ones can be far off, and in four salts with nearly degenerate d orbitals Fe's Mössbauer splittings were mostly 1.6 to 3 times too large."}, "notes": ["The gradients are for atoms at rest. Vzz is the tensor's principal value of largest size. A coupling is the size of eQVzz/h, for the isotope's tabulated quadrupole moment Q (Stone, IAEA, INDC(NDS)-0833, 2021). A site's number counts its element's sites in the structure's order. The gradients are calculated with harder PAW data than usual, which can change the gradients at elements other than Au by about a tenth.", "Spin–orbit coupling is left out, which can move the gradients at and beside Au. In our tests it moved some heavy elements' by next to nothing, and Bi's in Bi₂Se₃ by over half.", "The gradients are those of the magnetic state, whose order, uneven filling of the orbitals or slight distortion can give a site a gradient or an asymmetry that the structure's symmetry forbids. Where it makes a site's atoms differ, the largest is given. An NQR line leaves out the hyperfine field of that order, which would split it.", "The remaining notes are on the crystal's structure and ground state.", "r²SCAN+rVV10 can give a metal moments that are too large, or that the real one lacks, and can choose the wrong order."], "caution": "Some of these results are doubtful; see the notes after them.", "values": {"sites": {"Ba1": {"Vzz_1e21_V_per_m2": -21.8, "asymmetry": 0.5, "isotope": "137Ba", "quadrupole_coupling_size_MHz": 125, "highest_NQR_line_MHz": 64.9}, "Ba2": {"Vzz_1e21_V_per_m2": 8.66, "asymmetry": 0.07, "isotope": "137Ba", "quadrupole_coupling_size_MHz": 49.4, "highest_NQR_line_MHz": 24.7}, "Ba3": {"Vzz_1e21_V_per_m2": 2.88, "asymmetry": 0.47, "isotope": "137Ba", "quadrupole_coupling_size_MHz": 16.4, "highest_NQR_line_MHz": 8.51}, "Ba4": {"Vzz_1e21_V_per_m2": -5.67, "asymmetry": 0.35, "isotope": "137Ba", "quadrupole_coupling_size_MHz": 32.4, "highest_NQR_line_MHz": 16.5}, "Ba5": {"Vzz_1e21_V_per_m2": 6.09, "asymmetry": 0.8, "isotope": "137Ba", "quadrupole_coupling_size_MHz": 34.8, "highest_NQR_line_MHz": 19.2}, "P1": {"Vzz_1e21_V_per_m2": -1.33, "asymmetry": 0.9}, "P2": {"Vzz_1e21_V_per_m2": 3.44, "asymmetry": 0.46}, "O": {"Vzz_1e21_V_per_m2": -2.96, "asymmetry": 0.16, "isotope": "17O", "quadrupole_coupling_size_MHz": 1.84, "highest_NQR_line_MHz": 0.548}}}, "structure": {"cell": {"a": 4.968, "b": 18.325, "c": 12.112}, "sites": [["Ba", "4a", 0, 0.0001, 0], ["Ba", "4a", 0, 0.2575, 0.2355], ["Ba", "4a", 0, 0.3534, 0.5437], ["Ba", "4a", 0, 0.3545, 0.9152], ["Ba", "4a", 0, 0.4606, 0.2577], ["Au", "4a", 0, 0.1614, 0.6157], ["P", "4a", 0, 0.0857, 0.2412], ["P", "4a", 0, 0.1707, 0.8701], ["O", "4a", 0, 0.5122, 0.9623]], "relaxed_in": "r²SCAN+rVV10", "starting_structure": "a calculated one from the Alexandria database"}, "ground_state": {"method": "r²SCAN+rVV10", "program": "dft", "energy_above_hull_meV_per_atom": 65, "magnetic_order": "ferromagnetic", "kind_of_order_is_decided_in_this_method": false}, "notes_on_the_results": {"notes": ["By Löwdin's projections, Au's d orbitals hold 9.70 electrons, and dxy + dx²−y² − (dxz + dyz)/2 − dz² is 0.00, with z along the axis of Vzz. These counts move charge from anions to cations, so they compare only between sites with like neighbours, and to about 0.03 electron. A positive imbalance makes Vzz more positive, but uneven p orbitals, which aren't counted, often outweigh it.", "At Ba1, Ba2, Ba3, Ba4, Ba5, P1, P2 and O, a coarser mesh of k-points may change the gradient by up to a quarter, or by 0.04 × 10²¹ V/m² where it is small.", "Where the asymmetry is near 1, Vzz's sign and axis say little.", "The remaining notes are on the crystal's structure and ground state.", "The crystal's relaxation moved far from the starting structure.", "The magnetic order is undecided, since a rougher run with opposed spins, which are slight within the atomic spheres, ended near or below parallel spins and wasn't followed up.", "Spin–orbit coupling takes the ground state's density of states at the Fermi level from 0.27 to 0.32 per eV per atom."]}, "run_times": {"this_property": ["r²SCAN+rVV10 single point with electric field gradients, 2 runs (18 atoms, spin-polarised, 800 eV cutoff): 5.7 min (160 k-points) and 12 min (432 k-points) on 16 vCPUs (AMD EPYC).", "r²SCAN+rVV10 single point (18 atoms, 160 k-points, spin-polarised): 2.4 min on 16 vCPUs (AMD EPYC).", "Together these used 5.3 vCPU-hours."]}}